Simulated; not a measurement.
{"formula": "NaCa2InCl8", "space_group": "P2/m", "property": "band gap", "method": {"name": "HSE06, without phonons or spin–orbit coupling, but for the values that name the coupling", "program": "dft"}, "notes": ["Coordinates of k are in the reciprocal axes of the conventional cell."], "values": {"band_gap_eV": 4.76, "gap_type": "indirect", "valence_top_at": "zone-boundary point k = (0.5, 0.5, 0)", "conduction_bottom_at": "Γ", "least_direct_gap_eV": 4.84, "least_direct_gap_at": "Γ", "band_gap_with_spin_orbit_eV": 4.77}, "structure": {"cell": {"a": 6.046, "b": 8.134, "c": 6.36, "beta": 90.18}, "sites": [["Na", "1a", 0, 0, 0], ["Ca", "2l", 0.5, 0.2464, 0.5], ["In", "1b", 0, 0.5, 0], ["Cl", "2m", 0.2644, 0, 0.3384], ["Cl", "2n", 0.2477, 0.5, 0.3335], ["Cl", "4o", 0.2325, 0.2745, 0.8479]], "relaxed_in": "r²SCAN+rVV10", "starting_structure": "a calculated one from the Alexandria database"}, "ground_state": {"method": "r²SCAN+rVV10", "program": "dft", "energy_above_hull_meV_per_atom": 26, "band_gap_eV": 3.9, "magnetic_order": "none"}, "notes_on_the_results": {"notes": ["The gap with spin–orbit coupling is HSE06's, plus the 0.01 eV that the coupling adds to the gap in r²SCAN on this structure."], "on_the_method": {"known_error": "In our tests on ten ionic halides to which it gave 4 to 6 eV, HSE06 was 1.1 to 2.6 eV narrower than the measured band gap."}}, "run_times": {"this_property": ["HSE06 single point with band energies (12 atoms, 3×3×3 k-mesh, bands at 7 k-points): 24 s on 16 vCPUs (Intel Xeon).", "r²SCAN single point, 2 runs (12 atoms): 14 s (120 k-points) and 16 s (36 k-points) on 4 vCPUs (Intel Xeon).", "r²SCAN single point with band energies (12 atoms, 36 k-points, bands at 100 k-points): 14 s on 16 vCPUs (Intel Xeon).", "r²SCAN single point with band energies, 2 runs (12 atoms, 36 k-points): 11 s (bands at 10 k-points) and 16 s (bands at 36 k-points) on 4 vCPUs (Intel Xeon).", "r²SCAN+SOC single point with band energies (12 atoms, 36 k-points, with a search for the band edges over many further k-points): 15 s on 16 vCPUs (Intel Xeon).", "Together these used 18 vCPU-minutes.", "Of these, the runs added for a study of the band edges with spin–orbit coupling (methods run: r²SCAN, r²SCAN+SOC) used 12 vCPU-minutes.", "A calculation may also rest on runs that weren't added for it."]}}